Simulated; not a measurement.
{"material": "TaNi2Te3", "space_group": "P2_1/m (11)", "method": "Plane-wave PAW DFT in our DFT code, on a perfect, fully ordered crystal, which may really be disordered, or stable only at another pressure or temperature. The main method, r²SCAN, relaxed it at 0 K within its space group, and searched its primitive cell for a lower electronic or magnetic state. Its Fermi surface is in r²SCAN, PBEsol, LAK (the meta-GGA of Lebeda, Aschebrock and Kümmel), HSE06 and r²SCAN with spin–orbit coupling, all from that structure and any moments, with no further search. Spin–orbit coupling is left out unless it's named. The interpolated bands were cut into sheets at a row of energies, for a thermal mean at 295 K, and Chambers's formula was summed over the electrons' semiclassical orbits on them, without magnetic breakdown. Except in any section on phonons, the scattering isn't calculated. Every state is assumed to have either the same mean free path λ or the same relaxation time, whose size then cancels from the weak-field Hall coefficient. The Hall tensors for assumed scattering in r²SCAN, PBEsol, LAK, HSE06 and r²SCAN with spin–orbit coupling, at 295 and 0 K, and any bands' parts of them, come instead from further runs, in which our own code summed the weak-field limit of Chambers's formula over the sheets' triangles, with no orbits. Those sheets were cut at the usual accuracy.", "definitions": "The Hall tensor R is that of E = (R B) × J, and is negative for electrons. Its mean is a third of its trace. The Hall density is 1/|eR|, from that mean, and counts the carriers only for a single round pocket. ρλ is the resistivity times an equal path, and its mean is that of the mean conductivity. The Hall mobility is the size of the mean R over the mean resistivity, so in an anisotropic metal it mixes directions. It's left out where the anisotropy is extreme, or puts it above the mobility for every choice of axes. The ballistic conductance is per area of the named plane. x lies along a, y in the plane of a and b, and z at right angles to both.", "tests": "Our tests, as shares of a Hall tensor's largest component (or of 0.5e-10 m³/C, if that is more), for assumed scattering: in the main method, finer meshes and sheets moved about 4,000 metals' tensors at 0 K by a median 0.3%, about one in 100 by over 10%, and the worst by 56%. Our own sum over the triangles stands in for the orbits where the usual sheets failed, where ρλ differs over tenfold between directions, or where the tensors at 0 and 295 K lie very far apart. In PBEsol, VASP with BoltzTraP2 repeated 131 cells of up to 8 atoms within a median 2.5% for equal paths and 5% for equal times, though a tenth were over about 20% off, and the worst 73%. The finer settings moved the mean transverse magnetoresistance at 100 T nm by a median 0.3% of itself and up to 20%, where it's over 0.001%. HSE06's k-mesh is twice as coarse as the others', and neither it nor the phonons' meshes were tested.", "lab_check": "Our Hall coefficients missed their lab check, which was fixed beforehand for equal paths. In 15 nonmagnetic compounds at room temperature, two of them silicides and none an aluminide, the main method's differed from the measured ones by a median 59%, with one sign wrong, and 5 of 14 elements' signs were wrong too. For equal times the compounds' differed by 57%, with no sign wrong. With the phonons' own scattering they differed by 39%, with no sign wrong, in the 14 that gave a value. Most of the measurements are of films or were read off figures, and three doubtful ones were left out. Other studies of three of our worst misses, which we looked for only afterwards, differ from those used by up to tenfold and lie nearer to ours, so these figures may overstate our errors up to twofold.", "doubts": ["Dispersion may matter to its structure, and was left out, so any weakly bound layers or chains may lie too far apart.", "Some of these results are doubtful; see the notes after them."], "with_the_phonons'_scattering": "Its phonons weren't calculated, so its stability is unchecked too.", "Hall_coefficient_at_295_K_for_assumed_scattering_1e-10_m3_C": {"r²SCAN": {"equal_mean_free_paths": {"xx": 21.2, "xz": 6.59, "yy": -6.39, "zx": 19.9, "zz": 18.6, "mean": 11.1}, "equal_relaxation_times": {"xx": 17.7, "xz": -4.96, "yy": -25.9, "zx": 9.77, "zz": -4.09, "mean": -4.13}}, "PBEsol": {"equal_mean_free_paths": {"xx": 21.5, "xz": 4.49, "yy": -26.2, "zx": 14.1, "zz": 13.3, "mean": 2.89}, "equal_relaxation_times": {"xx": 19.4, "xz": -7.16, "yy": -41.5, "zx": 7.87, "zz": -7.47, "mean": -9.85}}, "LAK": {"equal_mean_free_paths": {"xx": 19.4, "xz": 5.28, "yy": -9.19, "zx": 19.6, "zz": 16.5, "mean": 8.91}, "equal_relaxation_times": {"xx": 17.1, "xz": -4.47, "yy": -19.4, "zx": 8.29, "zz": -1.44, "mean": -1.26}}, "HSE06": {"equal_mean_free_paths": {"xx": 11.8, "xz": 10.0, "yy": -15.2, "zx": 9.97, "zz": 29.0, "mean": 8.56}, "equal_relaxation_times": {"xx": 11.8, "xz": 1.16, "yy": -3.93, "zx": 9.67, "zz": 8.25, "mean": 5.37}}, "r²SCAN with spin–orbit coupling": {"equal_mean_free_paths": {"xx": 22.2, "xz": 9.27, "yy": -9.36, "zx": 25.2, "zz": 22.9, "mean": 11.9}, "equal_relaxation_times": {"xx": 15.4, "xz": -2.88, "yy": -30.9, "zx": 8.1, "zz": -0.031, "mean": -5.17}}}, "its_mean_for_equal_paths": {"sign": "All 5 methods with a value have it positive, though they share that assumption.", "range_across_methods_1e-10_m3_C": 9.01, "as_percent_of_their_mean_size": 100.0, "equal_times_give_the_opposite_sign_in": ["r²SCAN", "PBEsol", "LAK", "r²SCAN with spin–orbit coupling"]}, "from_that_mean": {"HSE06": {"sign": "as of holes", "Hall_density_1e22_per_cm3": 0.729, "Hall_density_per_atom": 0.175}}, "by_band_in_r²SCAN_for_equal_paths": {"about": "The bands near the Fermi level, upwards in energy, but for those with next to no part. Two that a screw axis sticks together on a face of the zone count as one.", "bands": [{"percent_of_the_conductivity": 33.2, "part_of_the_mean_Hall_coefficient_1e-10_m3_C": 22.7}, {"percent_of_the_conductivity": 66.8, "part_of_the_mean_Hall_coefficient_1e-10_m3_C": -11.6}]}, "magnetoresistance": {"about": "The rise of the resistivity in a field, in % and to no finer than 0.001, for equal paths. It depends only on the field times the path. A mean is over fields and currents along x, y and z. These values have no lab check.", "transverse_mean": {"r²SCAN": {"100 T nm": 3.0, "1000 T nm": 76.0}, "PBEsol": {"100 T nm": 3.2, "1000 T nm": 85.0}, "LAK": {"100 T nm": 2.7, "1000 T nm": 71.0}, "HSE06": {"100 T nm": 2.9, "1000 T nm": 72.0}, "r²SCAN with spin–orbit coupling": {"100 T nm": 2.7, "1000 T nm": 74.0}}, "longitudinal_mean": {"r²SCAN": {"100 T nm": 2.3, "1000 T nm": 47.0}, "PBEsol": {"100 T nm": 1.9, "1000 T nm": 41.0}, "LAK": {"100 T nm": 2.3, "1000 T nm": 47.0}, "HSE06": {"100 T nm": 2.8, "1000 T nm": 61.0}, "r²SCAN with spin–orbit coupling": {"100 T nm": 2.2, "1000 T nm": 49.0}}, "in_r²SCAN_at_100_T_nm": {"field along x": {"current along x": 3.4, "current along y": 1.7, "current along z": 6.6}, "field along y": {"current along x": 2.0, "current along y": 0.21, "current along z": 1.4}, "field along z": {"current along x": 5.4, "current along y": 0.61, "current along z": 3.2}}}, "Fermi_surface": {"r²SCAN": {"rho_lambda_1e-16_ohm_m2": {"xx": 445.0, "xz": -158.0, "yy": 18.9, "zx": -158.0, "zz": 168.0, "mean": 45.9}, "mean_speed_1e5_m_s": 3.25, "ballistic_conductance_1e15_S_m2": {"(001)": 0.0944, "(100)": 0.0804, "(010)": 0.289, "(110)": 0.259, "(101)": 0.101, "(011)": 0.272, "(111)": 0.237}}, "PBEsol": {"rho_lambda_1e-16_ohm_m2": {"xx": 297.0, "xz": -110.0, "yy": 20.0, "zx": -110.0, "zz": 159.0, "mean": 47.6}, "mean_speed_1e5_m_s": 2.97, "ballistic_conductance_1e15_S_m2": {"(001)": 0.089, "(100)": 0.0834, "(010)": 0.275, "(110)": 0.247, "(101)": 0.0996, "(011)": 0.258, "(111)": 0.227}}, "LAK": {"rho_lambda_1e-16_ohm_m2": {"xx": 512.0, "xz": -183.0, "yy": 18.7, "zx": -183.0, "zz": 166.0, "mean": 45.0}, "mean_speed_1e5_m_s": 3.39, "ballistic_conductance_1e15_S_m2": {"(001)": 0.101, "(100)": 0.0828, "(010)": 0.294, "(110)": 0.263, "(101)": 0.106, "(011)": 0.276, "(111)": 0.241}}, "HSE06": {"rho_lambda_1e-16_ohm_m2": {"xx": 694.0, "xz": -288.0, "yy": 17.3, "zx": -288.0, "zz": 200.0, "mean": 40.6}, "mean_speed_1e5_m_s": 4.58, "ballistic_conductance_1e15_S_m2": {"(001)": 0.123, "(100)": 0.101, "(010)": 0.321, "(110)": 0.288, "(101)": 0.132, "(011)": 0.302, "(111)": 0.264}}, "r²SCAN with spin–orbit coupling": {"rho_lambda_1e-16_ohm_m2": {"xx": 500.0, "xz": -169.0, "yy": 19.2, "zx": -169.0, "zz": 179.0, "mean": 47.4}, "mean_speed_1e5_m_s": 3.1, "ballistic_conductance_1e15_S_m2": {"(001)": 0.0879, "(100)": 0.0734, "(010)": 0.283, "(110)": 0.253, "(101)": 0.093, "(011)": 0.265, "(111)": 0.231}}}, "at_0_K": {"Hall_coefficient_1e-10_m3_C": {"r²SCAN": {"equal_mean_free_paths": {"xx": 29.8, "xz": 8.88, "yy": 19.0, "zx": 36.2, "zz": 21.1, "mean": 23.3}, "equal_relaxation_times": {"xx": 17.3, "xz": -1.54, "yy": -10.5, "zx": 14.9, "zz": -0.582, "mean": 2.08}}, "PBEsol": {"equal_mean_free_paths": {"xx": 30.2, "xz": 8.71, "yy": -3.92, "zx": 24.7, "zz": 21.5, "mean": 15.9}, "equal_relaxation_times": {"xx": 21.5, "xz": -5.17, "yy": -27.7, "zx": 12.9, "zz": -6.56, "mean": -4.22}}, "LAK": {"equal_mean_free_paths": {"xx": 28.2, "xz": 7.64, "yy": 25.6, "zx": 33.5, "zz": 21.9, "mean": 25.3}, "equal_relaxation_times": {"xx": 17.6, "xz": -2.17, "yy": -5.8, "zx": 12.4, "zz": 1.3, "mean": 4.36}}, "HSE06": {"equal_mean_free_paths": {"xx": 7.01, "xz": 9.48, "yy": -29.6, "zx": 1.77, "zz": 28.3, "mean": 1.89}, "equal_relaxation_times": {"xx": 9.59, "xz": 1.98, "yy": -5.47, "zx": 7.67, "zz": 9.25, "mean": 4.46}}, "r²SCAN with spin–orbit coupling": {"equal_mean_free_paths": {"xx": 31.2, "xz": 9.32, "yy": 4.35, "zx": 39.2, "zz": 22.8, "mean": 19.5}, "equal_relaxation_times": {"xx": 16.4, "xz": -0.243, "yy": -11.7, "zx": 12.6, "zz": 3.81, "mean": 2.84}}}, "largest_change_of_a_component_with_finer_meshes_and_sheets_in_r²SCAN": {"equal_mean_free_paths": {"1e-10_m3_C": 0.036, "percent_of_the_largest_component": 0.1}, "equal_relaxation_times": {"1e-10_m3_C": 0.03, "percent_of_the_largest_component": 0.2}}}, "copper_calculated_likewise": {"Hall_coefficient_at_295_K_1e-10_m3_C": {"with_the_phonons'_scattering": {"r²SCAN": -0.399, "PBEsol": -0.389, "RPBE": -0.477}, "equal_mean_free_paths": {"r²SCAN": -0.357, "PBEsol": -0.358, "LAK": -0.35, "HSE06": -0.375}, "equal_relaxation_times": {"r²SCAN": -0.452, "PBEsol": -0.453, "LAK": -0.444, "HSE06": -0.472}}, "transverse_magnetoresistance_at_100_T_nm_percent": {"r²SCAN": 0.027, "PBEsol": 0.027, "LAK": 0.027, "HSE06": 0.028}}, "structure_in_r²SCAN": {"conventional_cell": {"lengths_A": [7.8631, 3.7201, 10.495], "angles_deg": [90.0, 110.37, 90.0]}, "primitive_vectors_A": [[7.8631, 0.0, 0.0], [0.0, 3.7201, 0.0], [-3.6523, 0.0, 9.839]], "fractional_sites": [["Ni", 0.0366, 0.25, 0.4348], ["Ni", 0.9634, 0.75, 0.5652], ["Ni", 0.5962, 0.25, 0.0923], ["Ni", 0.4038, 0.75, 0.9077], ["Ta", 0.21, 0.25, 0.6986], ["Ta", 0.79, 0.75, 0.3014], ["Te", 0.5721, 0.25, 0.8423], ["Te", 0.4279, 0.75, 0.1577], ["Te", 0.7289, 0.25, 0.4936], ["Te", 0.2711, 0.75, 0.5064], ["Te", 0.941, 0.25, 0.1743], ["Te", 0.059, 0.75, 0.8257]]}, "notes_on_the_results": {"doubts": ["In HSE06 the program warned of a possible lower state, with a gap or unpaired spins, though true metals can get that warning too. None was searched for.", "The mean Hall coefficient's sign depends on the scattering: r²SCAN's for equal paths is the opposite of that for equal times, and so may be wrong.", "In r²SCAN its ρλ differs 27-fold between directions, so a polycrystal's Hall coefficient can lie far from this mean.", "In r²SCAN, LAK, HSE06 and r²SCAN with spin–orbit coupling it conducts so poorly in some direction that the Hall components with the current or the Hall voltage along it, and so their mean, may be numerically unsure.", "In LAK and r²SCAN with spin–orbit coupling the Hall tensor's terms change sharply with energy, which our row of energies may not resolve, so at 295 K it may be 10% off or more."]}, "run_times": ["r²SCAN relaxation of the crystal, with a search for lower electronic states, in our DFT code (12 atoms): 1,815 s on 32 vCPUs (Intel Xeon).", "r²SCAN Fermi sheets at 295 K, with their orbits in a magnetic field, in our DFT code (12 atoms): 453 s on 16 vCPUs (Intel Xeon).", "r²SCAN Fermi sheets at 0 K, with their orbits in a magnetic field, in our DFT code, 2 runs (12 atoms): 135 to 230 s each on 16 vCPUs (AMD EPYC 9755, Intel Xeon).", "PBEsol Fermi sheets at 295 K, with their orbits in a magnetic field, in our DFT code (12 atoms): 527 s on 16 vCPUs (Intel Xeon).", "PBEsol Fermi sheets at 0 K, with their orbits in a magnetic field, in our DFT code (12 atoms): 79 s on 16 vCPUs (Intel Xeon).", "LAK Fermi sheets at 295 K, with their orbits in a magnetic field, in our DFT code (12 atoms): 217 s on 16 vCPUs (Intel Xeon).", "LAK Fermi sheets at 0 K, with their orbits in a magnetic field, in our DFT code (12 atoms): 222 s on 16 vCPUs (Intel Xeon).", "HSE06 Fermi sheets at 295 K, with their orbits in a magnetic field, in our DFT code (12 atoms): 413 s on 16 vCPUs (Intel Xeon).", "HSE06 Fermi sheets at 0 K, with their orbits in a magnetic field, in our DFT code (12 atoms): 266 s on 16 vCPUs (AMD EPYC).", "r²SCAN with spin–orbit coupling Fermi sheets at 295 K, with their orbits in a magnetic field, in our DFT code (12 atoms): 676 s on 16 vCPUs (AMD EPYC 9755).", "r²SCAN with spin–orbit coupling Fermi sheets at 0 K, with their orbits in a magnetic field, in our DFT code (12 atoms): 221 s on 16 vCPUs (AMD EPYC).", "r²SCAN Fermi sheets at 295 K, for the sum over their triangles, in our DFT code (12 atoms): 181 s on 16 vCPUs (AMD EPYC).", "PBEsol Fermi sheets at 295 K, for the sum over their triangles, in our DFT code (12 atoms): 348 s on 16 vCPUs (Intel Xeon).", "LAK Fermi sheets at 295 K, for the sum over their triangles, in our DFT code (12 atoms): 313 s on 16 vCPUs (AMD EPYC).", "HSE06 Fermi sheets at 295 K, for the sum over their triangles, in our DFT code (12 atoms): 821 s on 16 vCPUs (AMD EPYC).", "r²SCAN with spin–orbit coupling Fermi sheets at 295 K, for the sum over their triangles, in our DFT code, in which at least one calculation stopped for want of memory (12 atoms): 461 s on 16 vCPUs (Intel Xeon).", "r²SCAN with spin–orbit coupling Fermi sheets at 295 K, for the sum over their triangles, in our DFT code (12 atoms): 1,985 s on 32 vCPUs (Intel Xeon).", "r²SCAN Fermi sheets at 0 K, for the sum over their triangles, in our DFT code (12 atoms): 410 s on 16 vCPUs (Intel Xeon)."]}